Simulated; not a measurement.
{"formula": "Ag3PSe4", "space_group": "Pmn2_1", "property": "point defect", "of": {"defect": "Br on Se's site", "site": ["Se", "2a", 0, 0.8105, 0.0744]}, "method": {"name": "HSE06 supercell at one k-point, with the atoms held where r²SCAN left them after a search in PBEsol, and corrected for its size", "program": "VASP 6.6.1, with our DFT code for the band gap and the permittivities, and pydefect 0.10.1 for the correction", "known_error": "Twenty donors' levels were 0.13 eV from measured ones on average, but the eight deeper than 0.1 eV were 0.3 off and the worst 1.2."}, "notes": ["Only the nearest neighbours are listed, so longer bonds may be left out.", "The remaining notes are on the crystal's structure and ground state.", "r²SCAN puts Cu's and Ag's filled d levels too high, so such a compound's gap is typically 0.6 to 1.1 eV too narrow, and can close."], "caution": "Some of these results are doubtful; see the notes after them.", "structure": {"cell": {"a": 7.959, "b": 7.343, "c": 6.674}, "sites": [["Ag", "2a", 0, 0.1622, 0], ["Ag", "4b", 0.2045, 0.2793, 0.3778], ["P", "2a", 0, 0.7984, 0.4077], ["Se", "2a", 0, 0.0645, 0.5694], ["Se", "2a", 0, 0.8105, 0.0744], ["Se", "4b", 0.2252, 0.6372, 0.5032]], "relaxed_in": "r²SCAN", "starting_structure": "a calculated one from the Materials Project"}, "values": {"host_band_gap_eV": 1.41, "stable_charges": [1, 0, -1], "transition_levels": [{"charges": "+1/0", "above_valence_band_eV": 0.74, "below_conduction_band_eV": 0.67}, {"charges": "0/-1", "above_valence_band_eV": 0.75, "below_conduction_band_eV": 0.66}]}, "ground_state": {"method": "r²SCAN", "program": "our DFT code", "energy_above_hull_meV_per_atom": 2, "magnetic_order": "none"}, "notes_on_the_results": {"notes": ["Charges from +1 to −1 were calculated, in a supercell of 48 atoms whose images lie 9.9 Å apart. There, at one mean-value k-point, away from Γ, VASP relaxed eleven defect structures with PBEsol, and then, with r²SCAN, the best at each charge that the defect held. A relaxation stops, often at its first step in the second functional, once it is predicted to gain under 4 meV more in the first or 8 meV in the second, and that gain is counted. One that runs out of steps may have up to 50 meV left. The size correction (after Kumagai and Oba) uses a static permittivity of 10.7 to 11.8 by axis. Of three sites it is on the one that is lowest at a charge of +1, by 0.02 and 0.04 eV in PBEsol. Its other charges were started only there, and on another site its levels may differ.", "VASP then ran HSE06 on three of the defect's structures and on the perfect cell, with the atoms held. Those are the states that were stable in r²SCAN or might become so, and the hybrid hasn't tested any other charge. The valence-band top is the perfect cell's highest level, moved by r²SCAN's step from its k-point to the true top, and the gap of 1.4 eV is HSE06's by our DFT code.", "As the Fermi level rises through the gap, the defect's charge goes from +1 to 0, then −1. (+1/0) lies 0.74 eV above the valence-band top and 0.67 eV below the conduction-band bottom. (0/−1) lies 0.75 eV above the valence-band top and 0.66 eV below the conduction-band bottom.", "Counting from the valence-band top, the study from r²SCAN's energies, in the same gap, has (+1/0) at 0.62 eV; (0/−1) at 0.69 eV.", "At a charge of +1, it has 1 P at 2.39 Å and 3 Ag at 2.83 to 3.23 Å, where Se had 1 P at 2.23 Å and 3 Ag at 2.63 to 2.77 Å. At a charge of 0, with one unpaired electron and 58% of the atoms' spin on one P, one Br and one Se, it has 3 Ag at 2.72 to 2.80 Å and 1 P at 2.96 Å, where Se had 1 P at 2.23 Å and 3 Ag at 2.63 to 2.77 Å, and lies 0.5 Å off the site. At a charge of −1, it has 3 Ag at 2.72 to 2.77 Å and 1 P at 3.20 Å, where Se had 1 P at 2.23 Å and 3 Ag at 2.63 to 2.77 Å, and lies 1.0 Å off the site.", "The charge 0 is stable by only 0.01 eV, which is within this method's error, so it may not be stable at all.", "The remaining notes are on the crystal's structure and ground state.", "The crystal's relaxation moved far from the starting structure."]}, "run_times": {"this_property": ["Our DFT code, r²SCAN single point (16 atoms, 36 k-points): 24 s on 4 vCPUs (AMD EPYC).", "Our DFT code, HSE06 single point with band energies (16 atoms, 54 k-points, bands at 1 k-point): 6.0 min on 16 vCPUs (Intel Xeon).", "Our DFT code, r²SCAN single point with band energies (16 atoms, 54 k-points, bands at 4 k-points): 28 s on 4 vCPUs (AMD EPYC).", "Our DFT code, r²SCAN DFPT Γ-point phonons, permittivity and Born charges with their ground state (16 atoms, 72 k-points, 252-point k-mesh for the density and further k-points of its own for the field's response): 6.7 min on 16 vCPUs (Intel Xeon).", "pydefect, finite-size charge corrections, 12 runs: 1 to 2 s each on 4 vCPUs (AMD EPYC), summing to 23 s.", "Its runs, timed or not, include those on the perfect crystal, and the semilocal search for the defect's structures."]}}